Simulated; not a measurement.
{"film": "amorphous InGaZnO₄", "defect": "an oxygen vacancy", "series": "Oxygen vacancies in amorphous InGaZnO₄, from site to site", "method": "Plane-wave PAW DFT in our DFT code, at the one k-point (¼, ¼, ¼) and at the film's own fixed lattice. r²SCAN found the structures, with the middle of a smooth cutoff at 330 eV in the searches and then at 540 eV. HSE06, DD-PBE0 and HISS are single points at those structures, at 510 eV. DD-PBE0 has 1/ε∞ = 0.276 of exact exchange, by the film's calculated ε∞, and HISS is a double range-separated hybrid. An even number of electrons was relaxed without spin, and then tested for a lower magnetic state in r²SCAN, but in the hybrids only at saddles with a narrow gap. \"HSE06, relaxed\" is no single point, but has each structure converged again in HSE06. At each charge DFT relaxed starting structures about the site, and for a full shell that stayed there a learned potential proposed more. The lowest form at the site was taken, which needn't be the lowest in the cell. Where hops were searched, it then settled, step by step, into any lower minimum that it reaches with its electrons kept, either over less than 0.2 eV or, if that minimum is no hop away, by a way no higher than its lowest hop. Values are for the settled form unless they say otherwise. A vacancy lies at that O site of the perfect film which is left over when all O are matched to those by the least movement, so it can move while trapped electrons stay on some of the same metals. An ionised one often settles at another site, and its main level then includes that move. Annealing, which wasn't done, would let an ionised one find lower sites and the glass close up further about it, and so raise its levels. A formation energy has the Fermi level at the conduction edge, counts O from ½O₂ and H from ½H₂ at rest, and has Kumagai and Oba's correction for a charge's images. A level (q/q′) is the Fermi level at which those charges tie. Levels are counted from the same method's conduction edge in the perfect cell, with its atoms at rest, so a negative one is in the gap and a positive one in the band. That edge is at Γ, from a 2×2×2 mesh. Electrons that spread over more than a quarter of the atoms are the band's, and give no value. Atoms' shares and charges, lengths and harmonic wavenumbers are r²SCAN's. A free energy adds the ideal gas and three modes for each atom that comes or goes, and no other change in the film's vibrations or edges. To see whether the glass itself had relaxed, each full shell's form was undone, with any missing O put back in the best of up to 25 holes. A form one hop away wasn't, and may include such a gain. It's the end of one of the lowest few hops, and others may end lower. In, Ga and Zn count as bonded to O within 2.65, 2.35 and 2.5 Å, and to H within 2.45, 2.2 and 2.25. A bond to O is broken or made if it passes that by 0.15 Å on both sides. Coordinates are in Å from the O, the vacant site, the H or the middle of two H.", "film's_making": "The film is modelled by 8 cubic, periodic and stoichiometric cells of 168 atoms, with no surface and no hydrogen of their own. A learned potential cooled each from a melt, at 10 K/ps from 1,900 to 700 K, at no pressure. r²SCAN relaxed the cells to zero pressure, though a cube keeps a shear stress of about 1 GPa, and aged them: it put a vacancy (neutral, and +2) or a proton at each O, or a hydride beside each metal atom, relaxed, undid that and relaxed again, and kept any form that was over 0.04 eV lower with no O–O or metal–metal bond. A wider search can still find lower ones. A sputtered or ALD film isn't made so, and its structure may differ.", "known_errors": "At 34 sites r²SCAN's search was repeated with twice the effort and another seed. Of their 60 forms, 49 kept their energy within 0.05 eV. Seven came out lower, by up to 0.4 eV (about 30% of r²SCAN's gap), and four higher, by up to 0.75. Forms in five compositions were relaxed again in cells eight times as large, in r²SCAN at the lower cutoff and with no new search. Some bare vacancies then gave their electrons to the band, and fell by 0.4 to 1.5 eV (30% of r²SCAN's gap or more), so the small cell can hold forms that a film wouldn't. They were all three neutral ones whose filled level lay within 0.3 eV of the conduction edge, three of 13 from there to 0.7, and seven of nine at +1 within 0.6, but none of 13 deeper forms. With electrons kept at the defect, 39 levels moved by 0.05 eV (root mean square; 4% of that gap), and 81 formation energies by 0.06, but 20 others, in which more than five atoms move over 0.5 Å, by 0.18 (15%). At the same structures, 16 r²SCAN levels differed in VASP by 0.04 eV, and 40 formation energies by 0.07 (root mean squares; 3 and 5% of the gap). From each method's conduction edge, 29 levels lay on average 0.57 eV higher in r²SCAN than in the RPA with G₀W₀'s edge, and 0.40 higher in HSE06 (19 and 14% of G₀W₀'s gap). DD-PBE0's and HISS's differed from the RPA's by 2 and 5% of it (root mean squares), though their gaps are 17% wider. Where the ionised vacancy barely stays at its site, how far it settles depends on the search. ", "lab_check": "We found no measured thermodynamic level or formation energy of this defect in an amorphous film, so those and their trends with composition are unchecked. In crystalline ZnO, each method makes the vacancy deep, with no stable +1 charge, as is observed. Its filled level's depth there was 32% (1.0 eV) less than its absorption peak's energy in HSE06, which misses our bar of 0.8 eV, and 9 to 11% less in DD-PBE0 and HISS. With no bar set, 53 neutral vacancies' filled levels in amorphous InGaZnO₄ were compared with the mean optical depths of states in two sorts of transistor, which were put down to vacancies only by comparison with DFT. On average HSE06's were 17 and 31% too shallow, DD-PBE0's 36 and 13% too deep, and HISS's within 15%. HSE06's gap of amorphous InGaZnO₄ is 21% under measured ones, and DD-PBE0's and HISS's are 8 to 9% over.", "cell": {"atoms": "In24 Ga24 Zn24 O96", "side_Å": 12.85, "film's_density_g/cm³": 5.84}, "site": "cell 7, site 117 (InGaZn), an O that was chosen at random, apart from its cell's others", "that_O_in_the_perfect_film": {"its_metals_(and_how_many_O_each_has)": "Ga at 1.82 Å (4 O), Zn at 2.01 Å (4 O), In at 2.11 Å (5 O)", "Bader_charge_e": -1.3, "electron's_potential_energy_over_the_mean_at_O_eV": -0.24, "atoms_within_3.5_Å_xyz": "O 0.00 0.00 0.00; Ga -0.12 -0.08 1.82; Zn 1.79 -0.23 -0.87; In -0.86 1.76 -0.79; Zn -0.53 -2.51 -1.33; O 1.36 -2.13 -1.53; O 1.14 0.97 2.58; O -1.77 0.51 2.42; O -0.39 1.35 -2.73; O 0.25 -1.76 2.57; O 3.08 0.66 0.25; O -2.93 1.15 -0.45; O -1.66 -1.47 -2.50"}, "cell's_gap_eV": {"r²SCAN": 1.25, "HSE06": 2.35, "DD-PBE0": 3.3, "HISS": 3.25, "HSE06, relaxed": 2.42}, "calculated_static_permittivity_in_the_correction": 13.1, "charges": [{"charge": "+2", "starting_structures": "28, of which 4 went to another place or bonding", "film's_change": {"furthest_move": "O by 1.61 Å", "move_over_0.5_Å": "10 O, 1 Ga, 4 Zn and 2 In", "bonds_broken": "3 In–O, 2 Ga–O and 6 Zn–O", "bonds_made": "3 In–O, 2 Ga–O and 6 Zn–O"}, "atoms_within_3.5_Å_xyz": "O 0.27 1.00 -1.29; In -0.93 1.40 0.25; Zn 1.82 -0.19 -0.96; O 1.13 -2.00 -1.03; O -1.77 0.70 2.09; O 0.78 1.12 2.49; Zn -0.59 -2.52 -1.51; O 0.46 -1.77 2.48; Ga -0.45 -0.22 3.06; O 3.08 0.68 0.24; O -2.96 1.19 -0.32; O -1.67 -1.30 -2.59; Ga 2.51 1.42 1.81", "formation_energy_eV": {"r²SCAN": 3.88, "HSE06": 3.91, "DD-PBE0": 4.72, "HISS": 4.74, "HSE06, relaxed": 3.99}, "of_which_the_images'_correction_in_r²SCAN_eV": 0.22, "a_lower_form_one_hop_away": {"hop": "the vacancy moves", "barrier_in_r²SCAN_eV": 1.05, "formation_energy_eV": {"r²SCAN": 2.95, "HSE06": 3.08, "DD-PBE0": 3.91, "HISS": 3.99, "HSE06, relaxed": 3.18}}}, {"charge": "+1", "starting_structures": "5, of which 1 gave electrons to the conduction band", "trapped_electrons": {"of_the_highest_filled_level": "Ga with 3 O has 35% (and gains 0.55 e), In with 4 O has 6% (and gains 0.11 e)", "closest_of_those_metals": "Ga–In at 3.39 Å, against 3.28 in the perfect film"}, "film's_change": {"furthest_move": "O by 0.90 Å", "move_over_0.5_Å": "6 O and 2 Zn", "bonds_broken": "1 In–O, 1 Ga–O and 3 Zn–O", "bonds_made": "1 In–O and 3 Zn–O"}, "trapped_electrons'_Kohn–Sham_level_eV": {"r²SCAN": -0.99, "HSE06": -1.59, "DD-PBE0": -2.47, "HISS": -2.22, "HSE06, relaxed": -1.54}, "formation_energy_eV": {"r²SCAN": 4.3, "HSE06": 4.31, "DD-PBE0": 4.74, "HISS": 4.92, "HSE06, relaxed": 4.35}, "of_which_the_images'_correction_in_r²SCAN_eV": 0.1}, {"charge": "0", "starting_structures": "31, of which 4 gave electrons to the conduction band", "trapped_electrons": {"of_the_highest_filled_level": "Ga with 3 O has 8% (and gains 0.61 e), In with 3 O has 7% (and gains 0.58 e)", "closest_of_those_metals": "Ga–In at 2.66 Å, against 3.28 in the perfect film"}, "film's_change": {"furthest_move": "In by 0.52 Å", "move_over_0.5_Å": "1 In", "bonds_broken": "1 Zn–O"}, "atoms_within_3.5_Å_xyz": "In -0.76 1.33 -0.52; Ga -0.13 -0.04 1.68; Zn 2.02 -0.31 -0.92; O 1.22 -2.05 -1.29; O -0.39 1.32 -2.56; O 1.13 0.93 2.57; Zn -0.62 -2.61 -1.30; O 0.24 -1.73 2.49; O -1.77 0.51 2.45; O 3.05 0.71 0.26; O -2.94 1.10 -0.43; O -1.67 -1.48 -2.47; O -1.20 3.09 0.68", "trapped_electrons'_Kohn–Sham_level_eV": {"r²SCAN": -1.27, "HSE06": -2.06, "DD-PBE0": -2.95, "HISS": -2.73, "HSE06, relaxed": -2.04}, "formation_energy_eV": {"r²SCAN": 3.69, "HSE06": 3.46, "DD-PBE0": 3.5, "HISS": 3.77, "HSE06, relaxed": 3.46}, "a_lower_form_one_hop_away": {"hop": "the vacancy moves", "barrier_in_r²SCAN_eV": 1.59, "formation_energy_eV": {"r²SCAN": 3.01, "HSE06": 2.76, "DD-PBE0": 2.82, "HISS": 3.14, "HSE06, relaxed": 2.79}}}], "level_(+2/0)_from_the_conduction_edge_eV": {"r²SCAN": -0.09, "HSE06": -0.23, "DD-PBE0": -0.61, "HISS": -0.48, "HSE06, relaxed": -0.26}, "that_level_with_the_lower_forms_one_hop_away_eV": {"r²SCAN": 0.03, "HSE06": -0.16, "DD-PBE0": -0.54, "HISS": -0.42, "HSE06, relaxed": -0.19}, "stable_charge_at_the_conduction_edge,_before_any_hop": {"r²SCAN": "0", "HSE06": "0", "DD-PBE0": "0", "HISS": "0", "HSE06, relaxed": "0"}, "those_methods_agree_on_it": true, "levels_with_every_charge_at_the_chosen_site_eV": {"(+2/+1)": {"r²SCAN": 0.41, "HSE06": 0.39, "DD-PBE0": 0.03, "HISS": 0.19, "HSE06, relaxed": 0.36}, "(+1/0)": {"r²SCAN": -0.6, "HSE06": -0.85, "DD-PBE0": -1.24, "HISS": -1.15, "HSE06, relaxed": -0.89}}, "correlation_energy_U_there,_the_second_electron's_level_less_the_first's_eV": {"r²SCAN": -1.01, "HSE06": -1.24, "DD-PBE0": -1.27, "HISS": -1.34, "HSE06, relaxed": -1.26}, "notes": ["At charge +2, the film doesn't go back once the defect is undone, but in r²SCAN stays 0.24 eV over where it began.", "In r²SCAN, the other charge is the stable one after that hop."], "note_on_the_runs": "A run of rough relaxations has up to four, with the time of all and the steps of the longest.", "run_times": ["rough r²SCAN relaxations of a search, in our DFT code, 35 runs (167 to 168 atoms): 43 to 621 s each on 8 vCPUs (AMD EPYC).", "relaxations with a learned potential, and not DFT, 2 runs (167 atoms): 6 s each on one shared H100.", "r²SCAN relaxation and single point, in our DFT code, 4 runs (167 to 168 atoms): 222 to 417 s each on 8 vCPUs (AMD EPYC).", "single points in HSE06, DD-PBE0, HISS, with the search for lower states, in our DFT code, 4 runs (167 to 168 atoms): 37 to 129 s each on one H200.", "HSE06 relaxation and single point, in our DFT code, 4 runs (167 to 168 atoms): 21 to 52 s each on one H200.", "rough r²SCAN relaxations of a search, in our DFT code, 2 runs (167 atoms): 193 to 365 s each on 4 vCPUs (AMD EPYC).", "the molecule O₂ in each method, in our DFT code (2 atoms): 231 s on 8 vCPUs (AMD EPYC).", "r²SCAN force constants by finite differences, in our DFT code (168 atoms): 245 s on 8 vCPUs (AMD EPYC).", "r²SCAN relaxation and single point, in our DFT code (168 atoms): 13 s on one H200.", "single points in r²SCAN, HSE06, DD-PBE0, HISS, with the search for lower states, in our DFT code (168 atoms): 134 s on one H200.", "single points in HSE06, with the search for lower states, in our DFT code (168 atoms): 43 s on one H200."]}